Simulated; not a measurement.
{"formula": "Ba3Lu4O9", "space_group": "R32", "property": "orbital make-up of the electronic states", "method": {"name": "r²SCAN, with Löwdin's projections of the states", "program": "our DFT code", "known_error": "In our tests on 61 crystals, our DFT code and VASP agreed within 0.05 eV on a centre and 1 point on a share nine times in ten, but another choice of orbitals often changes a share by 10 to 60% of itself, and typically moves a centre by 0.1 eV, or by 0.3 for an early metal's d and 0.7 for a metal's p."}, "notes": ["Our DFT code projects the states on free atoms' orbitals, made orthogonal by Löwdin's method, and our own script averages over energy, so counts and shares are approximate.", "A shell's centre is the mean energy of the middle 80% of its filled states, over all its element's atoms, and its marks are the means around their 10% and 90% points. Its count includes its share of the bonds, so a formally empty shell has one too.", "What a shell has below the lowest energy that is counted, as in the 2s bands of N, O and F, is left out, so its count can be short.", "Energies are from the valence-band top, and states are counted down to −12 eV, or −17 for Ba 5p. A shell may have gaps between its marks, so its centre is a mean and needn't be a level. Weight in a distant band can pull a mark far out, and the centre too.", "The shares of the highest filled and the lowest empty state are means over any states that are degenerate with them. Those within 0.3 eV can differ, since a flatter band nearby can outweigh that state.", "The rest of the states lies in shells that aren't named, such as most elements' outer s, or in no orbital, as between the atoms. At the lowest empty state it is so large that the named shells are a poor description. Most metals' empty p shells aren't projected on, so their neighbours' counts and shares take in part of that weight.", "The empty d shell of Ba is projected on for the shares, and not for the counts.", "The d shells of Ba and Lu are wide enough to take in part of the neighbours' states, so their weight in the filled states can be too high.", "r²SCAN puts Lu's filled 4f levels too high, so their centre is too shallow, and their share of the highest filled states can be too high.", "These states are calculated without spin–orbit coupling, which would split Ba 5p and Lu 4f.", "The remaining notes are on the crystal's structure and ground state.", "The gap in r²SCAN is typically 20 to 30% too narrow, by our tests."], "values": {"filled_shells": {"Ba 5p": {"electrons_per_atom": 5.9, "centre_eV": -11.29, "lower_mark_eV": -11.6, "upper_mark_eV": -10.6}, "Lu 5d": {"electrons_per_atom": 1.3, "centre_eV": -2.36, "lower_mark_eV": -4.7, "upper_mark_eV": -1.1}, "Lu 4f": {"electrons_per_atom": 14.0, "centre_eV": -1.57, "lower_mark_eV": -2.1, "upper_mark_eV": -0.9}, "O 2p": {"electrons_per_atom": 5.1, "centre_eV": -1.75, "lower_mark_eV": -3.0, "upper_mark_eV": -0.4}}, "shares_within_0.3_eV_of_the_valence_band_top_percent": {"O 2p": 67, "Lu 4f": 28, "Lu 5d": 2, "the rest": 2}, "shares_within_0.3_eV_of_the_conduction_band_bottom_percent": {"Ba 5d": 46, "Lu 5d": 20, "O 2p": 9, "the rest": 24}, "shares_of_the_highest_filled_state_percent": {"O 2p": 72, "Lu 4f": 25, "Lu 5d": 1, "the rest": 2}, "shares_of_the_lowest_empty_state_percent": {"Ba 5d": 19, "Lu 5d": 9, "O 2p": 6, "Lu 4f": 1, "the rest": 65}}, "structure": {"cell": {"a": 6, "c": 24.89}, "sites": [["Ba", "3a", 0, 0, 0], ["Ba", "6c", 0, 0, 0.4183], ["Lu", "6c", 0, 0, 0.157], ["Lu", "6c", 0, 0, 0.2819], ["O", "9d", 0.5498, 0, 0], ["O", "18f", 0.0122, 0.4611, 0.4436]], "relaxed_in": "r²SCAN", "starting_structure": "a calculated one from the Open Quantum Materials Database"}, "ground_state": {"method": "r²SCAN", "program": "our DFT code", "energy_above_hull_meV_per_atom": 8, "magnetic_order": "none"}, "notes_on_the_results": {"notes": ["The highest energy at which Ba 5p holds most of the states is −10.98 eV, and the next band begins 7.20 eV above that.", "The remaining notes are on the crystal's structure and ground state.", "The crystal lies 8 meV per atom above another structure of this formula, one from the Materials Project in space group R3."]}, "run_times": {"this_property": ["Our DFT code, r²SCAN single point with density of states, 2 runs (16 atoms, 5×5×5 k-mesh, 11×11×11 k-mesh for the density of states): 74 to 81 s each on 16 vCPUs (AMD EPYC).", "Of these, the runs added for the analysis of the shells used 22 vCPU-minutes.", "Of these, the runs added for the analysis of the band edges used 20 vCPU-minutes."]}}